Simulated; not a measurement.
{"reaction": "MoHBr5 → MoBr4 + HBr", "what": "Reductive elimination of H–Br from pentabromohydridomolybdenum, in the gas", "about": "Each species is calculated as one uncharged molecule in vacuum, in its lowest form found, whatever its form in a real solid, liquid or vapour. Molecules are chosen to fill series, and some have never been made.", "series": ["Reductive elimination of H–X from MoHX5, in the gas"], "method": {"program": "The DFT code, in Gaussian basis sets, with all electrons and scalar relativity (X2C).", "structures": "Shapes, conformers and spins were searched with the learned potential OrbMol-v2. The lowest few of each spin were then relaxed in PBE0-D3(BJ), which also gave the harmonic vibrations. That used x2c-TZVPPall on C and H, and the energies' basis on other atoms.", "energies": "Single points on those structures, each with a search for lower electronic states, in x2c-TZVPPall (quadruple zeta from K on) with added diffuse functions, and with no counterpoise correction. Open shells are unrestricted, and so is a singlet where that lowers it. Each species has the spin that is lowest in ωB97M-V, which is the main method. ωB97M(2) is a double hybrid. Its second-order term can fail badly for a partly filled d shell, above all in the first row.", "CCSD(T)": "On restricted Hartree–Fock orbitals, in x2c-TZVPPall, plus MP2's change on going to x2c-QZVPPall with added diffuse functions. Hf to Hg instead have cc-pwCVTZ-PP and cc-pwCVQZ-PP, with core potentials. The valence is correlated, with any shells just under it, and the rest is frozen. It isn't extrapolated to a complete basis.", "thermal_terms": "An ideal gas at 1 bar, of rigid rotors with PBE0-D3(BJ)'s unscaled harmonic vibrations. The entropy of modes under about 100 cm⁻¹ is damped by Grimme's formula. Only one conformer counts, so entropies and free energies of floppy molecules are rough. All the methods share these terms, and the spin–orbit shift.", "charges_and_bond_orders": "Intrinsic charges and spin populations come from the DFT code's own form of intrinsic atomic orbitals, and bond orders are Wiberg–Mayer indices in similar orbitals.", "spin_orbit_coupling": "Its shift is that of self-consistent two-component PBE0, in a triple-zeta basis with spin–orbit core potentials on heavy atoms. A light degenerate radical has its first-order lowering instead, and a free F, Cl or Br atom has its hydride's shift plus that lowering (an atom's from the DFT code's built-in PBE atom)."}, "check_against_measurements": "This reaction counts as unchecked, as the check had too few cases like it. On 16 measured enthalpies of reductive elimination (of H2, CH4, SiH4 or a halogen, mostly from groups 13 and 14), ωB97M-V is off by a mean of 11 kJ/mol (3.7%), and passes the marks that were set beforehand.", "check_of_the_search": "Of 139 random reactions that were searched again, with 2.5 times the effort and other random starts, 0 of 263 species and 2 of 32 saddles came out over 4 kJ/mol lower. The largest fall in a barrier was 41 kJ/mol (13%). The reaction enthalpies moved by a mean of 0.1 kJ/mol (0.04%). That leaves out 1 whose repeat hadn't ended.", "doubts": ["Some of these results are doubtful; see the notes after them."], "products_less_reactants": {"enthalpy_at_298_K_kJ_per_mol": {"ωB97M-V": -132.8, "PBE0-D3(BJ)": -101.9, "r²SCAN-D4": -83.6, "ωB97M(2)": -89.8, "CCSD(T)": -96.2}, "agreement": "The 5 values agree on its sign. They span 49 kJ/mol, or 37% of ωB97M-V's.", "its_parts_kJ_per_mol": {"ωB97M-V electronic energy": -131.9, "spin–orbit shift": 2.3, "PBE0-D3(BJ) zero-point energy": -6.1, "heating to 298 K": 2.8}, "PBE0-D3(BJ)_entropy_at_298_K_J_per_mol_K": 142, "ωB97M-V_Gibbs_energy_at_1_bar_kJ_per_mol": {"298 K": -175, "500 K": -204, "700 K": -231}, "D3(BJ)_dispersion's_part_of_PBE0's_value_kJ_per_mol": 16.7}, "barrier": {"path": "One step, in the reactant's spin, in which a hydrogen moves from the centre to the ligand, which leaves. No other mechanism was searched, and one may be faster. No saddle in the product's spin was searched, nor the crossing to it, so the real rate may be higher or lower by powers of ten.", "no_result": "The learned potential OrbMol-v2 found a saddle point, but neither PBE0-D3(BJ) nor ωB97M-V gave one from it that joins these reactants and products. That doesn't show that there is none."}, "species": [{"species": "MoHBr5", "name": "pentabromohydridomolybdenum", "formula": "HBr5Mo", "spin": "singlet", "starts_relaxed": {"by the learned potential": 16, "by DFT, until clearly higher": 3}, "in_PBE0-D3(BJ)": {"bonds_to_the_centre": [{"ligand": "H", "count": 1, "distances_Å": {"Mo–H": 1.655}, "bond_order": 0.59, "relaxed_force_constant_N_per_m": 125, "ligand's_intrinsic_charge_e": 0.06}, {"ligand": "Br", "count": 3, "distances_Å": {"Mo–Br": 2.387}, "bond_order": 1.02, "relaxed_force_constant_N_per_m": 213, "ligand's_intrinsic_charge_e": -0.17}, {"ligand": "Br", "count": 1, "distances_Å": {"Mo–Br": 2.597}, "bond_order": 0.69, "relaxed_force_constant_N_per_m": 86, "ligand's_intrinsic_charge_e": -0.26}, {"ligand": "Br", "count": 1, "distances_Å": {"Mo–Br": 2.427}, "bond_order": 0.91, "relaxed_force_constant_N_per_m": 179, "ligand's_intrinsic_charge_e": -0.25}], "angles_degrees": {"Br–Mo–Br": [80, 91, 92, 93, 114, 131, 173], "Br–Mo–H": [48, 73, 128, 138]}, "centre's_charge_e": {"intrinsic": 0.89, "Bader": 1.69}, "dipole_moment_D": 0.87, "highest_filled_level_eV": -7.51, "orbital_gap_eV": 2.5, "zero_point_energy_kJ_per_mol": 31.1, "entropy_at_298_K_J_per_mol_K": 462, "strongest_harmonic_infrared_bands_[cm⁻¹,km/mol]": [[276, 41], [307, 88], [331, 41], [590, 469], [1942, 18]], "atoms_Å": "Mo 0.000 0.000 0.000; H -0.130 -1.110 1.221; Br 0.611 -0.363 -2.279; Br 0.377 -2.569 0.045; Br 1.841 0.377 1.466; Br -2.327 -0.254 0.451; Br -0.283 2.389 -0.321"}}, {"species": "MoBr4", "name": "molybdenum tetrabromide", "formula": "Br4Mo", "spin": "triplet", "⟨S²⟩_in_ωB97M-V": 2.015, "spins_tried": ["singlet", "triplet"], "electronic_energies_of_other_low_spins_over_this_one_kJ_per_mol": {"broken-symmetry singlet (a mixture of spins, with ⟨S²⟩ = 1.00 in ωB97M-V)": {"ωB97M-V": 30.6, "PBE0-D3(BJ)": 33.8, "r²SCAN-D4": 39.0, "ωB97M(2)": 29.9}}, "starts_relaxed": {"by the learned potential": 22, "by DFT, until clearly higher": 10}, "in_PBE0-D3(BJ)": {"bonds_to_the_centre": [{"ligand": "Br", "count": 4, "distances_Å": {"Mo–Br": 2.37}, "bond_order": 1.05, "relaxed_force_constant_N_per_m": 237, "ligand's_intrinsic_charge_e": -0.24}], "angles_degrees": {"Br–Mo–Br": [109, 110]}, "centre's_charge_e": {"intrinsic": 0.96, "Bader": 1.61}, "centre's_intrinsic_spin_population": 1.75, "dipole_moment_D": 0.0, "highest_filled_level_eV": -7.07, "orbital_gap_eV": 3.52, "zero_point_energy_kJ_per_mol": 9.1, "entropy_at_298_K_J_per_mol_K": 406, "strongest_harmonic_infrared_bands_[cm⁻¹,km/mol]": [[323, 175]], "atoms_Å": "Mo 0.000 0.000 0.000; Br -0.160 1.932 -1.363; Br -1.254 0.328 1.984; Br 2.271 -0.388 0.557; Br -0.852 -1.872 -1.177"}}, {"species": "HBr", "name": "hydrogen bromide", "formula": "HBr", "smiles": "Br", "spin": "singlet"}], "notes_on_the_results": {"doubts": ["ωB97M-V's reaction energy is 37 kJ/mol below CCSD(T)'s -95 (both electronic), so the main value is unsure."]}, "run_times": ["search over shapes, conformers and spins, with the learned potential OrbMol-v2, 3 runs (2 to 7 atoms): 10 to 27 s each on 4 vCPUs (AMD EPYC).", "PBE0-D3(BJ) relaxations and vibrations, in the DFT code, 2 runs (5 to 7 atoms): 956 to 3,394 s each on 8 vCPUs (AMD EPYC).", "single points in four functionals, with PBE0's charges and bond orders, in the DFT code, 3 runs (5 to 7 atoms): 172 to 401 s each on 8 vCPUs (AMD EPYC).", "PBE0-D3(BJ) relaxations and vibrations, in the DFT code (2 atoms): 6 s on 4 vCPUs (AMD EPYC).", "single points in four functionals, with PBE0's charges and bond orders, in the DFT code (2 atoms): 10 s on 4 vCPUs (AMD EPYC).", "PBE0 single points without and with spin–orbit coupling, in the DFT code (7 atoms): 33 s on 8 vCPUs (AMD EPYC).", "CCSD(T) in a triple-zeta basis, and MP2 in a quadruple-zeta one, in the DFT code, 2 runs (5 to 7 atoms): 285 to 861 s each on 16 vCPUs (AMD EPYC).", "PBE0 single points without and with spin–orbit coupling, in the DFT code, 2 runs (2 to 5 atoms): 3 to 238 s each on 4 vCPUs (AMD EPYC).", "CCSD(T) in a triple-zeta basis, and MP2 in a quadruple-zeta one, in the DFT code (2 atoms): 3 s on 4 vCPUs (AMD EPYC).", "search for the saddle point, with the learned potential OrbMol-v2 (7 atoms): 78 s on 4 vCPUs (AMD EPYC).", "PBE0-D3(BJ) saddle search and vibrations, in the DFT code (7 atoms): 452 s on 8 vCPUs (AMD EPYC).", "ωB97M-V saddle search, relaxations and vibrations, in the DFT code (7 atoms): 478 s on 16 vCPUs (AMD EPYC)."]}